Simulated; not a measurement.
{"formula": "Mg11Ni4Sn9", "space_group": "Cmmm", "property": "orbital make-up of the electronic states", "method": {"name": "r²SCAN, with Löwdin's projections of the states", "program": "our DFT code", "known_error": "In our tests on 61 crystals, our DFT code and VASP agreed within 0.05 eV on a centre and 1 point on a share nine times in ten, but another choice of orbitals often changes a share by 10 to 60% of itself, and typically moves a centre by 0.1 eV, or by 0.3 for an early metal's d and 0.7 for a metal's p."}, "notes": ["Our DFT code projects the states on free atoms' orbitals, made orthogonal by Löwdin's method, and our own script averages over energy, so counts and shares are approximate.", "A shell's centre is the mean energy of the middle 80% of its filled states, over all its element's atoms, and its marks are the means around their 10% and 90% points. Its count includes its share of the bonds, so a formally empty shell has one too.", "Energies are from the Fermi level, and states are counted down to −12 eV, or −17 for Sn 5s and Sn 5p. A shell may have gaps between its marks, so its centre is a mean and needn't be a level. Weight in a distant band can pull a mark far out, and the centre too.", "Densities of states are of both spins, and are converged to about 5%, except beside narrow peaks and in dips. Those at the Fermi level are averaged over about 0.1 eV, so beside a steep edge they take in its tail.", "The rest of the states lies in shells that aren't named, such as most elements' outer s, or in no orbital, as between the atoms. Most metals' empty p shells aren't projected on, so their neighbours' counts and shares take in part of that weight.", "These states are calculated without spin–orbit coupling, which would split Sn 5p.", "The remaining notes are on the crystal's structure and ground state.", "r²SCAN puts grey tin, the reference for Sn, about 0.1 eV per atom too far below white tin, the metal (against the real difference in Mehl et al., arXiv:2010.07168). So a metal's formation energy can be about 0.1 eV too high for each Sn atom, as our fit to measured intermetallics also finds, with a wide scatter. That changes its energy above the hull only where elemental Sn is a competing phase."], "structure": {"cell": {"a": 12.817, "b": 17.951, "c": 4.235}, "sites": [["Mg", "2a", 0, 0, 0], ["Mg", "4g", 0.3106, 0, 0], ["Mg", "4i", 0, 0.1749, 0], ["Mg", "4i", 0, 0.3769, 0], ["Mg", "8p", 0.2456, 0.3375, 0], ["Ni", "8q", 0.1571, 0.4137, 0.5], ["Sn", "2c", 0.5, 0, 0.5], ["Sn", "8q", 0.1181, 0.27, 0.5], ["Sn", "8q", 0.139, 0.0829, 0.5]], "relaxed_in": "r²SCAN", "starting_structure": "a calculated one from the Alexandria database"}, "values": {"filled_shells": {"Ni 3d": {"electrons_per_atom": 9.1, "centre_eV": -1.83, "lower_mark_eV": -2.8, "upper_mark_eV": -1.0}, "Sn 5s": {"electrons_per_atom": 1.7, "centre_eV": -7.47, "lower_mark_eV": -9.7, "upper_mark_eV": -2.7}, "Sn 5p": {"electrons_per_atom": 3.4, "centre_eV": -3.04, "lower_mark_eV": -6.4, "upper_mark_eV": -0.7}}, "states_at_the_fermi_level_per_eV_per_atom": 0.38, "mean_states_per_eV_per_atom_in_ranges_from_the_fermi_level": {"−1.5 to 0 eV": 0.59, "−0.3 to 0 eV": 0.38, "0 to 0.3 eV": 0.39, "0 to 1.5 eV": 0.35}, "shares_at_the_fermi_level_percent": {"Sn 5p": 46, "Ni 3d": 20, "Sn 5s": 5, "the rest": 29}, "states_at_the_fermi_level_per_eV_per_atom_of_its_element": {"Ni 3d": 0.47, "Sn 5s": 0.055, "Sn 5p": 0.47}}, "ground_state": {"method": "r²SCAN", "program": "our DFT code", "energy_above_hull_meV_per_atom": 103, "magnetic_order": "none"}, "notes_on_the_results": {"notes": ["Within 1.5 eV of the Fermi level the density of states, per eV and atom and averaged over about 0.1 eV, is highest (1.32) at the lower end of that range. Within 1.5 eV of the Fermi level it is lowest (0.30) at +1.10 eV."]}, "run_times": {"this_property": ["Our DFT code, r²SCAN single point with density of states (24 atoms, 144 k-points, 784-point k-mesh for the density of states): 2.5 min on 16 vCPUs (Intel Xeon)."]}}